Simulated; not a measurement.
{"formula": "MnPt3", "space_group": "Cmmm", "property": "plasma frequency and Fermi velocity", "method": {"name": "r²SCAN", "program": "The DFT code and BoltzTraP2 26.3.1", "known_error": "In our tests on 28 metals, its plasma frequencies missed the measured ones by 13% in the median and were mostly too high, most of all in the magnets Fe and FeSn, at 1.7 and 2.6 times the measured."}, "notes": ["BoltzTraP2 interpolated the bands from 1863 irreducible k-points. The sums over the Fermi surface are at 300 K, without spin–orbit coupling. The plasma frequency is Drude's, unscreened. All electrons are taken to have one mean free path λ, which isn't calculated. Correlations that make electrons heavier are left out.", "These are the figures of the magnetic order that is given, and can change much with that order.", "The remaining notes are on the crystal's structure and ground state.", "A non-collinear magnetic order, of which none was calculated, may be lower.", "r²SCAN can give a metal moments that are too large, or that the real one lacks, and can choose the wrong order."], "structure": {"cell": {"a": 5.554, "b": 7.694, "c": 2.818}, "sites": [["Mn", "2a", 0, 0, 0], ["Pt", "2b", 0.5, 0, 0], ["Pt", "4f", 0.25, 0.25, 0.5]], "relaxed_in": "r²SCAN", "starting_structure": "a calculated one from the Alexandria database"}, "values": {"plasma_frequency_eV": 6.1, "rms_fermi_velocity_1e5_m_per_s": 5.18, "resistivity_times_mean_free_path_1e-16_ohm_m2": 7.6, "lowest_plasma_frequency_eV": 5.74, "highest_plasma_frequency_eV": 6.43, "resistivity_times_mean_free_path_along_best_axis_1e-16_ohm_m2": 6.81, "resistivity_times_mean_free_path_along_worst_axis_1e-16_ohm_m2": 9.15}, "ground_state": {"method": "r²SCAN", "program": "dft", "energy_above_hull_meV_per_atom": 59, "magnetic_order": "antiferromagnetic"}, "notes_on_the_results": {"notes": ["The plasma frequency is 6.43 eV along c, 6.10 along a and 5.74 along b, with a root mean square of 6.10. On their own k-mesh, these sums have 0.80 states per eV and atom at the Fermi level.", "The resistivity times λ is 6.81 × 10⁻¹⁶ Ω m² along c, 7.21 along a and 9.15 along b, with a harmonic mean of 7.60.", "The remaining notes are on the crystal's structure and ground state.", "The crystal lies 59 meV per atom above another structure of this formula, a measured one (COD 1523341) in space group Pm-3m."]}, "run_times": {"this_property": ["r²SCAN single point with band energies, 11 runs (8 atoms, 810 k-points, spin-polarised): from 15 s (bands at 466 k-points) to 49 s (bands at 320 k-points) on 16 vCPUs, summing to 5.2 min.", "BoltzTraP2, band interpolation and Boltzmann transport, 4 runs (8 atoms, 16 bands): from 10 s (108 irreducible k-points) to 41 s (1,863 irreducible k-points) on 4 vCPUs (AMD EPYC), summing to 81 s.", "Together these used 89 vCPU-minutes."]}}